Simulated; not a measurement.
{"material": "amorphous SiO₂/largely crystalline HfO₂ with an oxide layer of 50% Tl and 50% Y", "family": "dipole layers between amorphous silica and largely crystalline hafnia", "design": {"dopant": "Y", "codopant": "Tl", "share": 50}, "added_cations_1e14_per_cm2": {"Tl": 3.63, "Y": 3.63}, "method": "Learned potentials made this structure. NEP89 quenched the two films, and PET-MAD relaxed them, and then, with every mass set to 25 u, melted the middle of the stack at 5000 K, held it at 3200 K for 4.5 ps, cooled it to 1400 K in 9 ps and then to 100 K, and relaxed it. r²SCAN at 500 eV (PAW, Γ point, dipole correction) then relaxed it for up to 12 steps, towards 0.12 eV/Å. Atoms tagged 0 stayed where the potentials put them, and those tagged 2 moved as one body. The undoped stacks' and crystalline oxides' values were calculated beforehand in the DFT code, with the same PAW files. A threshold shift is the vacuum step of a blank, which is the same stack with a layer of HfO₂, less this stack's.", "check_against_measurements": "This method missed its check: for six elements, differences between mean shifts were 0.32 V off, where 0.25 was allowed and predicting no change gives 0.44. That supports a large change's direction, and not its size. The other quantities are unchecked. No measured shift was compared for Tl. Measured with Y alone, in other stacks: −0.14 V for 0.1 nm of its oxide, and −0.22 V for 0.7 nm (Zheng et al., IEEE Transactions on Electron Devices, 2022).", "limits": "There is no silicon channel, gate metal or fixed charge, and the layer was put at the interface by hand. The potentials have no explicit long-range electrostatics. PET-MAD's energies favour large dipoles more than r²SCAN's do, so it probably exaggerates differences between layers. The slab's free faces can set its gap. The melt's height is fixed by an assumed volume for each oxide, which the added thickness mostly repeats.", "note": "This is one small glass. Its step scatters from glass to glass by 0.6 to 1.2 V, depending on the layer, so only the mean of many is a prediction. A state's shares are as the DFT code divides it among the atoms, and another division would give other shares.", "zero_of_the_shifts": "The blank only adds HfO₂ to HfO₂, which should shift nothing, yet its vacuum step lies 0.26 ± 0.05 V from that of the stack with no layer, for an unknown cause. So the zero of these shifts is unsure by about that much, and those from the blank were mostly more negative than the measured ones.", "threshold_shift_of_all_cells_V": {"mean": -0.823, "standard_error": 0.08, "cells": 124, "mean_from_the_stack_with_no_layer": -0.56}, "r2SCAN": {"vacuum_step_hafnia_less_silica_eV": 0.11, "slab_gap_eV": 3.578, "highest_filled_state_shares": {"Si": 0.0, "O": 0.95, "Hf": 0.05, "Y": 0.0, "Tl": 0.0}, "lowest_empty_state_shares": {"Si": 0.0, "O": 0.33, "Hf": 0.08, "Y": 0.01, "Tl": 0.59}, "threshold_shift_V": -1.653, "largest_force_left_eV_per_angstrom": 0.284, "dopants": {"Tl": {"effective_coordination_number": 3.85, "oxygen_bond_angstrom": 2.712, "share_of_its_oxygens_on_Si": 0.0, "share_of_its_oxygens_on_Hf": 1.0}, "Y": {"effective_coordination_number": 4.95, "oxygen_bond_angstrom": 2.234, "share_of_its_oxygens_on_Si": 0.19, "share_of_its_oxygens_on_Hf": 0.81}}, "Si_O_Si_bridges": 45, "oxygens_on_one_Si": 6, "O_O_bonds": 0}, "structure_from_the_learned_potentials": {"cell_angstrom": [10.5, 10.5, 29.0], "elements": "Si O Si Si Si O O O O Si O O Si O O O O O Si O O Si O O Si Si O Si O Si O O O O Si O O Si O Si O O O Si Si O Si Si Si O Si O O O Si O O O O O O O O Si O O O O O Si O O Hf O Hf O O O O O O Hf O O O Hf Hf O Hf O O Hf Hf Hf O O Hf O Hf O O Hf Hf Hf O Hf O O O Hf O O Hf Hf Hf O O O O O O Hf O O Hf O O O O O O O O O O Hf O O Hf Hf O O O O O Y O Y Tl Y O O O O Tl Tl Tl O O Y", "tags": "0000100111000100000111001101100111011011100001101100001110011011110010002212121222122121222221112111211221222211221221211221112222211111121111111111111111111111", "positions_angstrom": [[8.664, 9.329, 6.195], [10.185, 8.838, 6.135], [7.684, 6.596, 6.049], [7.259, 2.282, 8.474], [8.815, 8.444, 11.121], [2.057, 10.131, 6.116], [5.978, 1.662, 7.681], [2.71, 5.249, 11.011], [8.462, 4.006, 15.79], [2.815, 2.397, 9.011], [9.453, 3.037, 5.202], [3.985, 9.291, 7.592], [4.941, 5.082, 6.222], [10.156, 0.032, 9.243], [10.035, 4.465, 7.451], [1.264, 8.725, 8.18], [8.048, 9.364, 7.716], [1.68, 3.224, 8.248], [7.469, 8.053, 8.515], [3.494, 9.798, 12.573], [3.571, 7.261, 9.367], [1.92, 10.021, 12.303], [6.226, 5.941, 5.705], [8.746, 0.332, 5.585], [5.282, 4.351, 9.123], [3.868, 6.308, 10.654], [8.416, 2.32, 7.359], [9.178, 0.752, 10.306], [4.194, 3.17, 9.235], [5.539, 1.998, 6.135], [4.389, 0.881, 5.864], [0.724, 6.331, 12.322], [10.217, 8.193, 10.353], [7.815, 1.372, 9.714], [3.386, 0.126, 6.906], [2.203, 2.084, 10.458], [0.433, 4.946, 9.901], [2.026, 5.938, 6.069], [8.67, 10.092, 11.417], [4.624, 8.852, 11.866], [6.773, 3.701, 9.085], [6.88, 1.986, 5.212], [7.811, 8.13, 5.447], [4.512, 8.522, 8.893], [0.859, 4.606, 8.365], [10.035, 1.878, 11.073], [1.064, 2.18, 11.561], [1.22, 8.806, 6.559], [1.124, 5.147, 11.375], [5.16, 5.33, 10.409], [9.922, 4.499, 5.822], [8.8, 5.603, 5.426], [1.813, 5.718, 7.67], [5.887, 7.891, 8.374], [7.943, 6.196, 13.256], [0.933, 3.68, 12.209], [4.142, 7.287, 11.907], [4.932, 5.23, 7.825], [3.539, 5.602, 5.603], [1.728, 9.757, 10.68], [1.449, 1.067, 12.664], [0.9, 5.006, 5.306], [4.758, 9.346, 10.285], [0.66, 9.272, 9.57], [7.677, 8.035, 10.092], [8.626, 7.566, 12.464], [4.967, 3.49, 5.911], [1.839, 7.519, 5.816], [1.004, 9.076, 13.189], [8.409, 1.913, 5.788], [7.998, 6.759, 7.663], [3.024, 1.074, 8.149], [6.52, 5.395, 22.272], [7.632, 3.645, 21.982], [6.956, 10.472, 19.071], [10.353, 0.143, 21.784], [6.689, 5.524, 19.966], [7.962, 1.896, 23.796], [3.13, 1.536, 15.795], [5.154, 1.892, 23.748], [10.352, 3.638, 21.78], [3.856, 0.142, 23.371], [5.641, 4.032, 14.714], [2.384, 0.142, 21.979], [7.634, 0.147, 21.983], [0.197, 7.155, 19.379], [1.268, 1.892, 22.261], [0.156, 5.462, 18.076], [1.27, 8.892, 22.264], [2.712, 8.893, 23.794], [2.711, 1.895, 23.787], [9.108, 3.642, 23.369], [1.27, 5.391, 22.262], [0.463, 3.815, 19.444], [8.822, 7.313, 19.537], [8.951, 0.216, 18.836], [6.521, 8.896, 22.27], [5.403, 0.541, 17.966], [7.126, 7.152, 18.647], [9.047, 8.553, 14.963], [5.104, 0.145, 21.788], [9.936, 5.431, 16.266], [6.667, 4.973, 16.204], [9.107, 0.145, 23.371], [7.964, 5.393, 23.798], [6.277, 3.611, 12.931], [10.406, 1.893, 23.741], [5.154, 5.394, 23.747], [2.382, 7.142, 21.98], [6.518, 1.896, 22.271], [0.858, 6.675, 15.388], [9.293, 5.737, 14.05], [3.856, 7.141, 23.372], [3.854, 3.642, 23.371], [0.284, 0.142, 19.586], [10.351, 7.141, 21.78], [5.154, 8.892, 23.744], [7.399, 9.041, 17.488], [2.711, 5.392, 23.793], [6.475, 8.791, 19.992], [1.03, 1.895, 20.173], [9.11, 7.143, 23.372], [7.964, 8.899, 23.798], [6.687, 1.812, 20.085], [1.364, 1.994, 16.512], [6.84, 6.516, 14.385], [5.103, 7.143, 21.787], [10.406, 5.39, 23.737], [5.103, 3.643, 21.789], [2.383, 3.644, 21.976], [10.406, 8.888, 23.74], [6.299, 3.754, 17.723], [8.207, 6.227, 17.06], [1.118, 8.902, 20.162], [9.077, 3.446, 19.04], [10.458, 7.539, 13.887], [1.248, 5.491, 20.217], [7.632, 7.146, 21.988], [4.762, 0.441, 16.113], [7.213, 3.654, 19.439], [1.002, 0.435, 17.76], [10.204, 1.215, 15.536], [1.704, 3.196, 18.032], [6.386, 0.226, 14.987], [5.77, 6.659, 17.042], [6.561, 8.367, 15.508], [7.398, 5.142, 12.196], [9.588, 2.888, 14.348], [2.874, 7.453, 16.971], [6.723, 0.53, 12.867], [0.226, 8.291, 17.748], [7.815, 2.42, 13.219], [4.432, 9.064, 15.934], [0.688, 3.806, 15.55], [3.9, 8.499, 19.968], [2.736, 4.904, 14.517], [3.866, 2.428, 19.472], [5.989, 9.003, 12.665], [5.381, 2.047, 12.25], [9.6, 9.758, 16.71]]}, "structure_after_r2SCAN": {"cell_angstrom": [10.5, 10.5, 29.0], "elements": "Si O Si Si Si O O O O Si O O Si O O O O O Si O O Si O O Si Si O Si O Si O O O O Si O O Si O Si O O O Si Si O Si Si Si O Si O O O Si O O O O O O O O Si O O O O O Si O O Hf O Hf O O O O O O Hf O O O Hf Hf O Hf O O Hf Hf Hf O O Hf O Hf O O Hf Hf Hf O Hf O O O Hf O O Hf Hf Hf O O O O O O Hf O O Hf O O O O O O O O O O Hf O O Hf Hf O O O O O Y O Y Tl Y O O O O Tl Tl Tl O O Y", "tags": "0000100111000100000111001101100111011011100001101100001110011011110010002212121222122121222221112111211221222211221221211221112222211111121111111111111111111111", "positions_angstrom": [[8.664, 9.329, 6.195], [10.185, 8.838, 6.135], [7.684, 6.596, 6.049], [7.259, 2.282, 8.474], [8.893, 8.504, 11.141], [2.057, 10.131, 6.116], [5.978, 1.662, 7.681], [2.796, 5.375, 11.138], [9.604, 3.958, 16.132], [2.834, 2.406, 9.011], [9.453, 3.037, 5.202], [3.985, 9.291, 7.592], [4.941, 5.082, 6.222], [10.165, 0.03, 9.135], [10.035, 4.465, 7.451], [1.264, 8.725, 8.18], [8.048, 9.364, 7.716], [1.68, 3.224, 8.248], [7.469, 8.053, 8.515], [3.55, 9.996, 12.472], [3.571, 7.292, 9.402], [1.958, 10.084, 12.248], [6.226, 5.941, 5.705], [8.746, 0.332, 5.585], [5.296, 4.388, 9.146], [3.961, 6.407, 10.719], [8.416, 2.32, 7.359], [9.243, 0.801, 10.206], [4.202, 3.204, 9.246], [5.539, 1.998, 6.135], [4.389, 0.881, 5.864], [0.654, 6.351, 12.26], [10.268, 8.206, 10.346], [7.828, 1.365, 9.69], [3.386, 0.126, 6.906], [2.281, 2.088, 10.482], [0.524, 4.947, 9.909], [2.026, 5.938, 6.069], [8.838, 10.174, 11.379], [4.722, 9.084, 11.784], [6.776, 3.706, 9.074], [6.88, 1.986, 5.212], [7.811, 8.13, 5.447], [4.512, 8.522, 8.893], [0.859, 4.606, 8.365], [10.11, 1.993, 10.841], [1.071, 2.233, 11.506], [1.22, 8.806, 6.559], [1.195, 5.177, 11.389], [5.217, 5.419, 10.383], [9.922, 4.499, 5.822], [8.8, 5.603, 5.426], [1.813, 5.718, 7.67], [5.887, 7.891, 8.374], [8.092, 6.48, 13.456], [1.046, 3.706, 12.198], [4.316, 7.478, 11.883], [4.932, 5.23, 7.825], [3.539, 5.602, 5.603], [1.728, 9.856, 10.629], [1.344, 1.101, 12.645], [0.9, 5.006, 5.306], [4.758, 9.467, 10.181], [0.67, 9.298, 9.55], [7.75, 8.091, 10.095], [8.724, 7.813, 12.588], [4.967, 3.49, 5.911], [1.839, 7.519, 5.816], [1.176, 9.038, 13.126], [8.409, 1.913, 5.788], [7.998, 6.759, 7.663], [3.024, 1.074, 8.149], [8.061, 5.596, 22.466], [9.173, 3.846, 22.176], [8.362, 10.654, 19.346], [11.894, 0.344, 21.978], [8.314, 5.734, 20.253], [9.503, 2.097, 23.99], [4.317, 1.647, 15.928], [6.694, 2.094, 23.942], [11.893, 3.839, 21.974], [5.397, 0.344, 23.565], [6.778, 4.098, 15.268], [3.924, 0.343, 22.173], [9.174, 0.348, 22.176], [1.827, 7.336, 19.452], [2.809, 2.093, 22.455], [1.607, 5.563, 18.229], [2.811, 9.094, 22.457], [4.252, 9.095, 23.987], [4.252, 2.096, 23.981], [10.649, 3.844, 23.563], [2.811, 5.592, 22.456], [1.977, 3.971, 19.619], [10.481, 7.756, 19.479], [10.381, 0.308, 19.123], [8.062, 9.098, 22.464], [6.873, 0.86, 18.207], [8.635, 7.371, 18.988], [9.859, 8.61, 15.33], [6.645, 0.346, 21.982], [11.155, 5.279, 16.55], [7.903, 5.136, 16.579], [10.648, 0.346, 23.564], [9.505, 5.595, 23.992], [7.194, 3.635, 13.43], [11.946, 2.095, 23.934], [6.695, 5.595, 23.94], [3.923, 7.344, 22.174], [8.058, 2.097, 22.465], [1.53, 6.496, 15.212], [9.41, 5.934, 14.235], [5.397, 7.343, 23.566], [5.395, 3.844, 23.565], [1.734, 0.338, 19.847], [11.892, 7.343, 21.974], [6.695, 9.093, 23.937], [8.753, 9.228, 17.82], [4.252, 5.594, 23.986], [7.934, 8.936, 20.249], [2.549, 2.084, 20.358], [10.651, 7.344, 23.565], [9.505, 9.1, 23.991], [8.2, 2.025, 20.316], [2.562, 1.962, 16.701], [7.142, 6.932, 14.667], [6.644, 7.344, 21.981], [11.947, 5.592, 23.931], [6.644, 3.844, 21.982], [3.924, 3.846, 22.169], [11.947, 9.089, 23.933], [7.619, 4.001, 18.142], [9.563, 6.274, 17.324], [2.623, 9.086, 20.299], [10.584, 3.592, 19.191], [10.82, 7.452, 14.0], [2.813, 5.667, 20.36], [9.173, 7.347, 22.181], [5.922, 0.632, 16.506], [8.756, 3.845, 19.719], [2.374, 0.453, 17.993], [11.322, 1.015, 15.928], [3.0, 3.267, 18.089], [7.32, 0.214, 15.176], [7.178, 6.857, 17.563], [7.641, 8.562, 16.015], [7.488, 5.376, 12.465], [10.462, 2.541, 14.754], [4.071, 7.35, 16.536], [7.274, 0.552, 13.049], [2.032, 8.218, 17.697], [8.694, 2.371, 13.465], [5.545, 9.289, 16.628], [1.721, 3.623, 15.611], [5.315, 7.536, 19.946], [3.656, 4.651, 14.354], [5.455, 2.716, 19.673], [6.107, 9.369, 12.478], [6.04, 2.247, 12.798], [10.936, 9.613, 17.058]]}, "run_times": ["melt and quench of 2 cells with the learned potential PET-MAD, 64 runs (160 atoms): 2,143 to 5,660 s each on 4 vCPUs (AMD EPYC, Intel Xeon).", "r²SCAN relaxation, 124 runs (160 atoms): 97 to 1,588 s each on 16 vCPUs (AMD EPYC, Intel Xeon).", "HSE06 single point, 4 runs (160 atoms): 531 to 1,010 s each on 16 vCPUs (AMD EPYC, Intel Xeon)."]}